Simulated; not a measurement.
{"formula": "Rb3MnH5", "space_group": "I4/mcm", "property": "dielectric response", "method": {"name": "r²SCAN finite displacements for the vibrations and the Born charges, by forces and Berry phases, and HSE06 perturbation theory for the electronic permittivity, at 0 K, in its magnetic order", "program": "dft", "known_error": "In our tests of this method on magnetic insulators in which HSE06 gave a value, most of them with a U, the electronic permittivity was typically 5% from the measured one (12 crystals, whose mean errors reached 10%), and the static one typically 7% (15, many measured at room temperature, whose mean errors reached 21%)."}, "notes": ["Perturbation theory here doesn't take r²SCAN with spin, so the electronic permittivity is HSE06's, on the same structure.", "The indices and the reflectance, at normal incidence, hold well below the gap and above the vibrations, and the polarisability is by Clausius and Mossotti's relation. A single permittivity is a mean over directions, and the single index and the reflectance follow from the mean electronic permittivity. The principal indices are listed lowest first, and the birefringence is their spread.", "Tensors have x along a and y in the plane of a and b, and a Born tensor is that of the atom at its site's listed position, with a row for each direction of the field. An element's sites are numbered in the structure's order.", "The listed frequencies are harmonic, at Γ and transverse, with each degenerate set given once. Stability away from Γ wasn't calculated.", "The remaining notes are on the crystal's structure and ground state.", "r²SCAN can choose the wrong magnetic order, or give one to a crystal that really has none."], "caution": "The crystal's structure or ground state is in some doubt; see the notes after the results.", "values": {"static_permittivity": 8.04, "electronic_permittivity": 2.85, "ionic_permittivity": 5.19, "refractive_index": 1.69, "principal_refractive_indices": [1.683, 1.683, 1.699], "birefringence": 0.016, "reflectance_below_the_gap": 0.066, "electronic_polarisability_Å3_per_formula_unit": 17.2, "static_permittivity_tensor": [[8.2, 0, 0], [0, 8.2, 0], [0, 0, 7.71]], "electronic_permittivity_tensor": [[2.83, 0, 0], [0, 2.83, 0], [0, 0, 2.89]], "born_charges_e": [{"site": "Rb1", "mean": 1.1, "tensor": [[1.15, 0, 0], [0, 1.15, 0], [0, 0, 1.0]]}, {"site": "Rb2", "mean": 1.05, "tensor": [[1.02, 0.05, 0], [0.05, 1.02, 0], [0, 0, 1.12]]}, {"site": "Mn", "mean": 0.81, "tensor": [[0.74, 0, 0], [0, 0.74, 0], [0, 0, 0.95]]}, {"site": "H1", "mean": -1.02, "tensor": [[-1.01, 0.06, 0], [-0.06, -1.01, 0], [0, 0, -1.05]]}, {"site": "H2", "mean": -0.75, "tensor": [[-0.73, -0.15, -0.15], [-0.15, -0.73, -0.15], [-0.17, -0.17, -0.78]]}], "infrared_active_frequencies_cm-1": [51, 77, 80, 100, 117, 242, 472, 475, 502, 602, 681, 1358, 1363], "permittivity_that_each_adds": [0.63, 0.04, 0.04, 1.36, 0.65, 0.01, 0.84, 1.12, 0.0, 0.31, 0.0, 0.07, 0.11], "other_optical_frequencies_cm-1": [38, 55, 57, 64, 66, 68, 77, 93, 102, 125, 256, 280, 305, 481, 514, 522, 540, 566, 616, 642, 1357, 1362, 1390, 1398], "highest_polar_longitudinal_frequency_cm-1": 1415}, "structure": {"cell": {"a": 7.91, "c": 12.045}, "sites": [["Rb", "4a", 0, 0, 0.25], ["Rb", "8h", 0.1814, 0.6814, 0], ["Mn", "4b", 0, 0.5, 0.25], ["H", "4c", 0, 0, 0], ["H", "16l", 0.125, 0.625, 0.3393]], "relaxed_in": "r²SCAN", "starting_structure": "a calculated one from the Materials Project"}, "ground_state": {"method": "r²SCAN", "program": "dft", "energy_above_hull_meV_per_atom": 0, "magnetic_order": "antiferromagnetic"}, "notes_on_the_results": {"notes": ["Of the 5.19 that the ions add to the mean permittivity, 1.36 comes from the vibration at 100 cm⁻¹ (kinetic energy 65% Mn and 32% Rb), 1.12 from that at 475 cm⁻¹ (96% H) and 0.84 from that at 472 cm⁻¹ (97% H). The lowest vibration that adds 0.1 or more is at 51 cm⁻¹ (98% Rb), and adds 0.63. The polar vibrations' mean frequency, weighted by what each adds and taken over inverse squares, is 108 cm⁻¹.", "The lowest optical vibration's kinetic energy is 94% Rb, and the highest one's 100% H.", "The structure's symmetry forbids piezoelectricity.", "For comparison, the crystal was relaxed again and calculated wholly in PBEsol, with a U of 3.9 eV on Mn. Its volume there is 2.9% smaller. Its gap on the k-mesh is then 2.70 eV. That gives a mean electronic permittivity of 3.17 and a static one of 8.88, with the lowest vibration at 40 cm⁻¹. That relaxation, and any run in PBEsol with phonons or Berry phases, count in this record's times, but not in its values.", "The remaining notes are on the crystal's structure and ground state.", "Without a U, the gap in r²SCAN of a compound with moments on an open d shell can be several times too narrow."]}, "run_times": {"this_property": ["r²SCAN finite-difference Γ-point phonons with their ground state (18 atoms, 75 k-points, spin-polarised): 4.0 min on 16 vCPUs (AMD EPYC).", "r²SCAN single point with Berry-phase polarisation, 2 runs (18 atoms, 4×4×4 k-mesh, spin-polarised): 24 to 30 s each on 4 vCPUs (AMD EPYC).", "r²SCAN single point with Berry-phase polarisation, 12 runs (18 atoms, 4×4×4 k-mesh, spin-polarised): 12 to 17 s each on 16 vCPUs (AMD EPYC), summing to 2.9 min.", "HSE06 single point (18 atoms, 16 k-points, spin-polarised): 29 s on 16 vCPUs (AMD EPYC).", "HSE06 DFPT permittivity and Born charges with their ground state (18 atoms, 16 k-points, further k-points of its own for the field's response, spin-polarised): 2.8 min on 32 vCPUs (AMD EPYC).", "PBEsol+U single point, 2 runs (18 atoms, spin-polarised): 10 s (3×3×3 k-mesh) and 17 s (5×5×5 k-mesh) on 4 vCPUs (AMD EPYC).", "PBEsol+U relaxation (18 atoms, 3×3×3 k-mesh, spin-polarised, 6 steps): 20 s on 4 vCPUs (AMD EPYC).", "PBEsol+U single point with band energies (18 atoms, 5×5×5 k-mesh, bands at 29 k-points, spin-polarised): 15 s on 16 vCPUs (AMD EPYC).", "PBEsol+U single point with band energies (18 atoms, 5×5×5 k-mesh, bands at 10 k-points, spin-polarised): 21 s on 4 vCPUs (AMD EPYC).", "PBEsol+U DFPT Γ-point phonons, permittivity and Born charges with their ground state (18 atoms, 75 k-points, further k-points of its own for the field's response, spin-polarised): 73 s on 16 vCPUs (AMD EPYC).", "Together these used 4.0 vCPU-hours."]}}